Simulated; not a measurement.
{"formula": "RbLi2SbS4", "space_group": "I-42m", "property": "relaxed structure and formation energy", "method": {"name": "r²SCAN+rVV10", "program": "dft"}, "notes": ["A learned potential took the relaxation's first steps, and DFT finished it. No distortion of lower symmetry was looked for, except any that an order of spins or orbitals brings, so the crystal may be unstable against one.", "The values with spin–orbit coupling rest on a further run, with no atom moved. All the others leave it out.", "The hull is built from a list of measured and predicted phases of these elements, in the same method. Most of those were relaxed by a learned potential and then loosely by DFT, which in a few left the potential's cell as it was.", "The formation energy is relative to bcc Rb, bcc Li, rhombohedral Sb and orthorhombic S₈.", "Our list of phases has no other structure of this formula, so none was compared.", "The gap in r²SCAN+rVV10 is typically 20 to 30% too narrow, by our tests."], "values": {"formation_energy_eV_per_atom": -1.016, "energy_above_hull_meV_per_atom": 4, "cohesive_energy_eV_per_atom": 3.41, "band_gap_eV": 2.54, "gap_is_direct": true, "least_direct_gap_eV": 2.54, "density_g_per_cm3": 2.95, "volume_Å3_per_atom": 24.55, "magnetic_order": "none", "formation_energy_with_spin_orbit_eV_per_atom": -1.014, "band_gap_with_spin_orbit_eV": 2.54, "least_direct_gap_with_spin_orbit_eV": 2.55, "dimensions_of_bonding": 3, "is_polar": false, "nearest_neighbours_Å": {"Sb–S": 2.34, "Li–S": 2.57, "Rb–S": 3.21}, "neighbours": {"Rb": "8 S (4 at 3.21 and 4 at 3.46 Å) [RbS₈ triangular dodecahedron]", "Li": "4 S at 2.57 Å [LiS₄, with angles of 95 and 145°]", "Sb": "4 S at 2.34 Å [SbS₄ tetrahedron]", "S": "1 Sb at 2.34 Å, 2 Li at 2.57 Å and 2 Rb at 3.21 and 3.46 Å"}, "lowest_mixture_of_other_formulas": [{"formula": "Li3SbS4", "space_group": "Pmn2_1", "share_of_atoms": 0.667, "formation_energy_eV_per_atom": -0.987, "structure_is_from": "the Materials Project"}, {"formula": "Rb3SbS4", "space_group": "Pnma", "share_of_atoms": 0.333, "formation_energy_eV_per_atom": -1.087, "structure_is_from": "the Materials Project"}], "energy_above_that_mixture_meV_per_atom": 4}, "structure": {"cell": {"a": 6.791, "c": 8.517}, "sites": [["Rb", "2a", 0, 0, 0], ["Li", "4d", 0, 0.5, 0.25], ["Sb", "2b", 0, 0, 0.5], ["S", "8i", 0.1981, 0.1981, 0.3395]], "relaxed_in": "r²SCAN+rVV10", "before_relaxation": {"source": "a calculated one from the Alexandria database", "space_group": "I-42m", "cell": {"a": 6.829, "c": 8.859}, "sites": [["Rb", "2a", 0, 0, 0], ["Li", "4d", 0, 0.5, 0.25], ["Sb", "2b", 0, 0, 0.5], ["S", "8i", 0.1974, 0.1974, 0.3414]]}}, "notes_on_the_results": {"notes": ["Through its 4 S, Li shares corners with 4 Li (Li–S–Li 138°) and 4 Sb. Through its 4 S, Sb shares corners with 8 Li. That count leaves out Rb.", "No moments survive from a start with parallel spins.", "The band gap is direct, at the zone-boundary point k = (0, 0, 1). Here k is in the reciprocal axes of the conventional cell."], "on_the_method": {"known_error": "On compounds with a large volume per atom in our tests, it missed measured formation enthalpies by 0.06 eV per atom and volumes by 1.7% on average. Its competing phases and elements may have used any of our builds. Put on one zero, their energies agreed within 0.13 meV per atom in nine of ten, but about one magnetic run in fifty ended in another state."}}, "run_times": {"relaxation_and_ground_state": ["The learned potential PET-MAD, first guess at the structure, which DFT may not use (8 atoms): 12 s on 4 vCPUs (AMD EPYC).", "r²SCAN+rVV10 single point, 3 runs (8 atoms): from 7 s (3×3×3 k-mesh) to 13 s (192 k-points) on 4 vCPUs (Intel Xeon), summing to 29 s.", "r²SCAN+rVV10 relaxation (8 atoms, 75 k-points, 6 steps): 16 s on 4 vCPUs (Intel Xeon).", "r²SCAN+rVV10 single point with band energies, 4 runs (8 atoms, 75 k-points): from 9 s (bands at 11 k-points) to 17 s (bands at 59 k-points) on 4 vCPUs (Intel Xeon), summing to 50 s.", "r²SCAN+rVV10+SOC single point with band energies (8 atoms, 3×3×3 k-mesh, bands at 11 k-points): 17 s on 4 vCPUs (Intel Xeon).", "Together these used 8.3 vCPU-minutes."]}}